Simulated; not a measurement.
{"formula": "BaZrSi3O9", "space_group": "P-6c2", "property": "electric field gradients and quadrupole couplings", "method": {"name": "r²SCAN", "program": "dft", "known_error": "In our tests on 74 crystals, 83 quadrupole couplings of various elements lay typically 10% from the measured ones, and within 25% four times in five, though small ones can be far off."}, "notes": ["The gradients are for atoms at rest. Vzz is the tensor's principal value of largest size. A coupling is the size of eQVzz/h, for the isotope's tabulated quadrupole moment Q (Stone, IAEA, INDC(NDS)-0833, 2021). A site's number counts its element's sites in the structure's order.", "The remaining notes are on the crystal's structure and ground state.", "The gap in r²SCAN is typically 20 to 30% too narrow, by our tests."], "structure": {"cell": {"a": 6.785, "c": 10.059}, "sites": [["Ba", "2a", 0, 0, 0], ["Zr", "2c", "1/3", "2/3", 0], ["Si", "6k", 0.4436, 0.054, 0.25], ["O", "6k", 0.4213, 0.2842, 0.25], ["O", "12l", 0.0857, 0.4061, 0.117]], "relaxed_in": "r²SCAN", "starting_structure": "a calculated one from the Materials Project"}, "values": {"sites": {"Ba": {"Vzz_1e21_V_per_m2": 13.8, "asymmetry": 0.0, "isotope": "137Ba", "quadrupole_coupling_size_MHz": 78.5, "highest_NQR_line_MHz": 39.3}, "Zr": {"Vzz_1e21_V_per_m2": 0.074, "asymmetry": 0.0, "isotope": "91Zr", "quadrupole_coupling_size_MHz": 0.315, "highest_NQR_line_MHz": 0.094}, "Si": {"Vzz_1e21_V_per_m2": 2.61, "asymmetry": 0.53}, "O1": {"Vzz_1e21_V_per_m2": 7.94, "asymmetry": 0.35, "Vzz_axis": "at right angles to c", "isotope": "17O", "quadrupole_coupling_size_MHz": 4.91, "highest_NQR_line_MHz": 1.44}, "O2": {"Vzz_1e21_V_per_m2": 4.86, "asymmetry": 0.38, "Vzz_axis": "towards a neighbouring Si", "isotope": "17O", "quadrupole_coupling_size_MHz": 3.01, "highest_NQR_line_MHz": 0.878}}}, "ground_state": {"method": "r²SCAN", "program": "dft", "energy_above_hull_meV_per_atom": 0, "magnetic_order": "none"}, "notes_on_the_results": {"notes": ["By Löwdin's projections, O1's p orbital along the axis of Vzz holds 1.59 electrons, and the two across it 1.80 each on average; O2's p orbital along the axis of Vzz holds 1.63 electrons, and the two across it 1.75 each on average. These counts move charge from anions to cations, so they compare only between sites with like neighbours, and to about 0.03 electron. In our tests such counts followed large changes of a gradient, but not always those of about 10%."]}, "run_times": {"this_property": ["r²SCAN single point with electric field gradients (28 atoms, 144 k-points): 30 s on 4 vCPUs (AMD EPYC).", "r²SCAN single point (28 atoms, 144 k-points): 35 s on 4 vCPUs (AMD EPYC).", "Together these used 4.3 vCPU-minutes."]}}